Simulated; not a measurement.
{"formula": "AgScZrS4", "space_group": "Imma", "property": "dielectric response", "method": {"name": "r²SCAN perturbation theory, at 0 K", "program": "dft"}, "notes": ["In our tests on crystals that have gaps under 1.5 eV and no Pb or Bi, the electronic permittivity was up to 40% off.", "The indices and the reflectance, at normal incidence, hold well below the gap and above the vibrations, and the polarisability is by Clausius and Mossotti's relation. A single permittivity is a mean over directions, and the single index and the reflectance follow from the mean electronic permittivity. The principal indices are listed lowest first, and the birefringence is their spread.", "Tensors have x along a and y in the plane of a and b, and a Born tensor is that of the atom at its site's listed position, with a row for each direction of the field. An element's sites are numbered in the structure's order.", "The listed frequencies are harmonic, at Γ and transverse, with each degenerate set given once. Stability away from Γ wasn't calculated.", "The remaining notes are on the crystal's structure and ground state.", "r²SCAN puts Cu's and Ag's filled d levels too high, so such a compound's gap is typically 0.6 to 1.1 eV too narrow, and can close."], "caution": "Some of these results are doubtful; see the notes after them.", "values": {"static_permittivity": 23.9, "electronic_permittivity": 8.17, "ionic_permittivity": 15.7, "refractive_index": 2.86, "principal_refractive_indices": [2.821, 2.864, 2.891], "birefringence": 0.07, "reflectance_below_the_gap": 0.232, "electronic_polarisability_Å3_per_formula_unit": 26.0, "static_permittivity_tensor": [[31.6, 0, 0], [0, 18.0, 0], [0, 0, 22.1]], "electronic_permittivity_tensor": [[8.36, 0, 0], [0, 7.96, 0], [0, 0, 8.2]], "born_charges_e": [{"site": "Ag", "mean": 1.06, "tensor": [[1.05, 0, 0], [0, 1.07, 0], [0, 0, 1.07]]}, {"site": "Sc", "mean": 3.74, "tensor": [[3.05, 0, 0], [0, 4.53, 1.53], [0, 1.88, 3.64]]}, {"site": "Zr", "mean": 5.61, "tensor": [[7.04, 0, 1.35], [0, 4.08, 0], [1.03, 0, 5.72]]}, {"site": "S1", "mean": -2.66, "tensor": [[-3.4, 0, 0], [0, -2.4, -0.46], [0, -0.26, -2.17]]}, {"site": "S2", "mean": -2.55, "tensor": [[-2.16, 0, -0.35], [0, -2.44, 0], [-0.56, 0, -3.04]]}], "infrared_active_frequencies_cm-1": [64, 77, 78, 81, 81, 122, 152, 176, 197, 201, 206, 216, 228, 230, 253, 263, 323, 332, 341, 362], "permittivity_that_each_adds": [0.83, 0.59, 0.0, 0.22, 0.02, 0.52, 5.41, 2.66, 0.03, 0.06, 2.18, 0.98, 0.66, 0.7, 0.04, 0.21, 0.2, 0.18, 0.19, 0.01], "other_optical_frequencies_cm-1": [64, 78, 80, 83, 120, 199, 207, 219, 220, 224, 237, 254, 266, 276, 278, 305, 313, 332, 359], "highest_polar_longitudinal_frequency_cm-1": 368}, "structure": {"cell": {"a": 7.589, "b": 7.593, "c": 10.738}, "sites": [["Ag", "4e", 0, 0.25, 0.6203], ["Sc", "4a", 0, 0, 0], ["Zr", "4c", 0.25, 0.25, 0.25], ["S", "8h", 0, 0.019, 0.2426], ["S", "8i", 0.2299, 0.25, 0.0121]], "relaxed_in": "r²SCAN", "starting_structure": "a calculated one from the Alexandria database"}, "ground_state": {"method": "r²SCAN", "program": "dft", "energy_above_hull_meV_per_atom": 0, "magnetic_order": "none"}, "notes_on_the_results": {"notes": ["The k-mesh may be coarse for the vibrations. It wasn't refined further, since a small error in their forces would change the static permittivity by under 4%.", "The least direct gap is only 0.83 eV in r²SCAN, whose gaps are usually too narrow, so the electronic permittivity and the figures that grow with it may be too large. In our tests r²SCAN's ε∞ was 7% above measurement in GaAs, but 29% in Cu₂O, whose band edge has d states.", "Of the 15.7 that the ions add to the mean permittivity, 5.41 comes from the vibration at 152 cm⁻¹ (kinetic energy 48% S, 38% Zr and 12% Ag), 2.66 from that at 176 cm⁻¹ (49% Zr, 27% S and 18% Sc) and 2.18 from that at 206 cm⁻¹ (56% Sc and 41% S). The lowest vibration that adds 0.1 or more is at 64 cm⁻¹ (62% Zr, 21% S and 13% Sc), and adds 0.83. The polar vibrations' mean frequency, weighted by what each adds and taken over inverse squares, is 140 cm⁻¹.", "The lowest optical vibration's kinetic energy is 74% Zr and 18% S, and the highest one's 69% S, 19% Sc and 11% Zr.", "The structure's symmetry forbids piezoelectricity."], "on_the_method": {"known_error": "In our tests against measurements, in r²SCAN, electronic permittivities over 5, in transition metals' compounds, were typically 16% too high (12 crystals), and static ones from 20 to 40 were 16% off (20, mostly measured at room temperature)."}}, "run_times": {"this_property": ["r²SCAN DFPT Γ-point phonons, permittivity and Born charges with their ground state (14 atoms, 4×4×4 k-mesh, 6×6×6 k-mesh for the density and further k-points of its own for the field's response): 94 s on 16 vCPUs (AMD EPYC)."]}}